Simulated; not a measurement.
{"material": "amorphous Zr₀.₆Si₀.₄O₂ on monolayer WSe₂", "family": "amorphous insulators on monolayer channels", "design": {"channel": "WSe2", "host": "Zr", "guest": "Si", "share": 0.4, "nitrogen": 0}, "what": "one cell of amorphous Zr₀.₆Si₀.₄O₂", "formula": "Zr21O70Si14", "method": "Quenched from the melt with the learned potential PET-MAD, which also gave the vibrations, and relaxed with its cell in r²SCAN (our DFT code). The gap with vibrations is from one snapshot, so its difference from the gap at rest is noisy. A gap is at Γ. It passes over one filled level for every 20 anions, and up to as many empty ones that are spread over fewer than ten atoms. The optical permittivity is from r²SCAN in VASP.", "check_against_measurements": {"summary": "This method failed its check, against 20 barriers for holes by photoemission on MoS₂ and WS₂ of one or more layers. A change of insulator was 1.31 eV off (root mean square), where 0.5 was allowed and predicting no change gives 1.28. The values were 1.0 eV off, and the worst, one each of TiO₂ and ZnO, 2.5 eV. Three changes of channel on silica were 0.95 eV off, against 0.57. Six conduction edges by internal photoemission were from 0.4 eV too low to 1.4 eV too high. These figures are from before hydrogen was tethered to the anions in the melt. The channel's gap, which the barrier for electrons subtracts, is unchecked, as are the density, the permittivity and the bonds.", "properties": {}}, "caveats": ["By our own rule, a cell is partly crystallised if its cations' strongest Bragg peak is over half a perfect crystal's. Glassy ones have 0.15 to 0.4 of it, and some lie between.", "The hybrid's gaps of these glasses can miss those of real films by about 2 eV either way. Silica's is 9.9 eV against a measured 8.9 (Afanas'ev and Stesmans, 2000)."], "quench_ps": 13.8, "partly_crystallised": false, "density_g_cm3": 4.023, "optical_permittivity_zz": 3.451, "gap_ev": {"r2scan": 4.553, "hse06": 5.67, "dielectric_dependent_pbe0": 6.829, "dielectric_dependent_pbe0_with_vibrations": 6.697}, "cations": {"Si": {"anions_around": 4.0, "median_bond_angstrom": 1.629}, "Zr": {"anions_around": 6.048, "median_bond_angstrom": 2.118}}, "largest_force_left_ev_angstrom": 0.024, "structure_from_learned_potential": {"lattice_angstrom": [[11.231, 0.0, 0.0], [0.0, 11.231, 0.0], [0.0, 0.0, 11.231]], "sites_fractional": [["O", 0.237, 0.5855, 0.1775], ["O", 0.9871, 0.6917, 0.9045], ["O", 0.3004, 0.8175, 0.4987], ["O", 0.2897, 0.0949, 0.1821], ["O", 0.4538, 0.022, 0.6182], ["O", 0.1322, 0.7989, 0.7001], ["O", 0.8963, 0.0745, 0.0542], ["Zr", 0.2235, 0.5233, 0.3506], ["Zr", 0.0292, 0.9018, 0.6072], ["O", 0.7026, 0.0078, 0.1679], ["Zr", 0.1403, 0.4384, 0.6514], ["O", 0.5296, 0.245, 0.1825], ["O", 0.1917, 0.129, 0.9241], ["Zr", 0.0847, 0.1651, 0.7576], ["Zr", 0.5566, 0.6641, 0.7969], ["O", 0.6959, 0.67, 0.1048], ["Si", 0.2282, 0.7151, 0.7657], ["O", 0.2266, 0.9065, 0.0452], ["O", 0.0878, 0.4871, 0.477], ["O", 0.4718, 0.0183, 0.3052], ["Si", 0.5947, 0.667, 0.2096], ["Si", 0.4491, 0.4104, 0.9254], ["Zr", 0.4524, 0.845, 0.5872], ["O", 0.5696, 0.3978, 0.0052], ["O", 0.0775, 0.2079, 0.1397], ["O", 0.5889, 0.8117, 0.2259], ["Zr", 0.3704, 0.247, 0.2598], ["O", 0.8773, 0.4658, 0.9619], ["O", 0.7167, 0.6408, 0.8439], ["O", 0.8069, 0.8514, 0.3454], ["Si", 0.3714, 0.9746, 0.2101], ["O", 0.8707, 0.8235, 0.6015], ["O", 0.2906, 0.3586, 0.6016], ["O", 0.9613, 0.3761, 0.2511], ["Zr", 0.5406, 0.5372, 0.4893], ["O", 0.2169, 0.5822, 0.7189], ["Si", 0.7774, 0.1015, 0.5721], ["O", 0.3717, 0.5515, 0.4382], ["O", 0.1944, 0.3423, 0.293], ["Si", 0.3628, 0.5304, 0.1381], ["O", 0.2815, 0.1681, 0.7288], ["O", 0.3948, 0.2753, 0.9038], ["O", 0.6851, 0.062, 0.4719], ["Zr", 0.761, 0.7455, 0.4937], ["Zr", 0.5804, 0.0239, 0.7635], ["Si", 0.035, 0.1524, 0.5066], ["Si", 0.3228, 0.1559, 0.8669], ["O", 0.5958, 0.8329, 0.4704], ["O", 0.3499, 0.4758, 0.0066], ["O", 0.7324, 0.5748, 0.5473], ["Zr", 0.9675, 0.7821, 0.2927], ["O", 0.1484, 0.6969, 0.349], ["Zr", 0.361, 0.8672, 0.9404], ["Zr", 0.8955, 0.3746, 0.8195], ["O", 0.6657, 0.0053, 0.921], ["O", 0.0451, 0.9043, 0.1835], ["O", 0.9051, 0.6525, 0.4142], ["O", 0.0347, 0.2645, 0.5966], ["O", 0.1275, 0.0666, 0.5776], ["O", 0.9576, 0.6915, 0.1387], ["O", 0.2859, 0.8784, 0.277], ["O", 0.0495, 0.183, 0.3694], ["Zr", 0.6446, 0.8646, 0.0478], ["Si", 0.784, 0.1221, 0.1286], ["O", 0.5174, 0.7717, 0.9457], ["O", 0.5159, 0.657, 0.6138], ["O", 0.5581, 0.2089, 0.7161], ["O", 0.7611, 0.2424, 0.5964], ["O", 0.946, 0.479, 0.6724], ["O", 0.8015, 0.3777, 0.4085], ["Si", 0.2112, 0.8229, 0.3876], ["Zr", 0.8957, 0.4964, 0.5019], ["O", 0.4708, 0.6249, 0.1491], ["O", 0.8042, 0.8404, 0.9729], ["O", 0.7534, 0.038, 0.7019], ["O", 0.6178, 0.6058, 0.3377], ["O", 0.911, 0.0742, 0.5218], ["O", 0.3603, 0.782, 0.7515], ["Zr", 0.6359, 0.9569, 0.338], ["O", 0.7188, 0.3948, 0.1891], ["O", 0.8163, 0.193, 0.2515], ["Zr", 0.8633, 0.0005, 0.885], ["O", 0.4084, 0.0363, 0.8719], ["Zr", 0.8373, 0.6386, 0.9802], ["O", 0.7208, 0.3832, 0.766], ["O", 0.5786, 0.8502, 0.7278], ["O", 0.0248, 0.9332, 0.95], ["O", 0.9883, 0.0057, 0.748], ["O", 0.3886, 0.4278, 0.2374], ["Zr", 0.1017, 0.0432, 0.0808], ["Si", 0.0692, 0.2785, 0.2611], ["Zr", 0.0794, 0.7767, 0.0233], ["Si", 0.6282, 0.3152, 0.1056], ["O", 0.4467, 0.9317, 0.0924], ["Si", 0.6533, 0.3097, 0.6665], ["O", 0.0822, 0.8856, 0.4249], ["O", 0.0891, 0.3446, 0.8006], ["O", 0.2288, 0.7281, 0.9124], ["O", 0.4791, 0.4987, 0.8175], ["O", 0.5576, 0.372, 0.5724], ["Si", 0.8218, 0.3376, 0.2738], ["O", 0.7131, 0.2154, 0.0438], ["Zr", 0.4042, 0.2266, 0.5976], ["O", 0.9183, 0.1924, 0.8421], ["O", 0.3962, 0.2173, 0.4253]]}, "structure_after_r2scan": {"lattice_angstrom": [[11.007, -0.07, -0.063], [-0.07, 11.152, 0.185], [-0.063, 0.185, 11.533]], "sites_fractional": [["O", 0.2375, 0.5771, 0.1838], ["O", 0.983, 0.6893, 0.9134], ["O", 0.301, 0.8159, 0.4986], ["O", 0.2876, 0.0948, 0.1748], ["O", 0.4504, 0.0223, 0.6206], ["O", 0.1276, 0.7964, 0.6985], ["O", 0.9008, 0.076, 0.0495], ["Zr", 0.2205, 0.5196, 0.3536], ["Zr", 0.0258, 0.9019, 0.6036], ["O", 0.7059, 0.0095, 0.1632], ["Zr", 0.1405, 0.4399, 0.6496], ["O", 0.5333, 0.2499, 0.1751], ["O", 0.191, 0.1274, 0.9231], ["Zr", 0.0841, 0.1618, 0.753], ["Zr", 0.5528, 0.6686, 0.7992], ["O", 0.6976, 0.6753, 0.1164], ["Si", 0.2253, 0.7148, 0.7683], ["O", 0.229, 0.9005, 0.052], ["O", 0.0845, 0.4853, 0.4768], ["O", 0.474, 0.0302, 0.2914], ["Si", 0.5944, 0.6711, 0.2173], ["Si", 0.4457, 0.4129, 0.9333], ["Zr", 0.4535, 0.8464, 0.5875], ["O", 0.5772, 0.4049, 0.9988], ["O", 0.0753, 0.2038, 0.1456], ["O", 0.5849, 0.8162, 0.2282], ["Zr", 0.379, 0.2403, 0.2633], ["O", 0.879, 0.461, 0.9592], ["O", 0.7117, 0.637, 0.8556], ["O", 0.8058, 0.8526, 0.3438], ["Si", 0.3718, 0.9744, 0.2027], ["O", 0.8654, 0.8202, 0.5939], ["O", 0.2861, 0.3566, 0.5908], ["O", 0.9694, 0.3795, 0.2476], ["Zr", 0.5349, 0.5395, 0.4943], ["O", 0.2149, 0.5812, 0.7242], ["Si", 0.7714, 0.1068, 0.5658], ["O", 0.3654, 0.5618, 0.4409], ["O", 0.2026, 0.3365, 0.2916], ["Si", 0.3665, 0.5223, 0.1508], ["O", 0.2812, 0.1713, 0.7324], ["O", 0.397, 0.2765, 0.9055], ["O", 0.6828, 0.0728, 0.4609], ["Zr", 0.7566, 0.741, 0.4874], ["Zr", 0.5798, 0.0219, 0.7651], ["Si", 0.0351, 0.156, 0.5071], ["Si", 0.324, 0.1575, 0.8674], ["O", 0.5937, 0.8406, 0.4684], ["O", 0.3508, 0.4598, 0.0274], ["O", 0.7291, 0.567, 0.5464], ["Zr", 0.9671, 0.7787, 0.2911], ["O", 0.1482, 0.6971, 0.3467], ["Zr", 0.3597, 0.8665, 0.9421], ["Zr", 0.8971, 0.374, 0.8202], ["O", 0.6713, 0.0053, 0.9173], ["O", 0.0437, 0.9034, 0.1818], ["O", 0.9007, 0.648, 0.4125], ["O", 0.0317, 0.2653, 0.5954], ["O", 0.1303, 0.0685, 0.5762], ["O", 0.9582, 0.6862, 0.1435], ["O", 0.2907, 0.8792, 0.2802], ["O", 0.0483, 0.1857, 0.3727], ["Zr", 0.6464, 0.8655, 0.0518], ["Si", 0.7899, 0.1251, 0.1229], ["O", 0.5186, 0.7759, 0.9459], ["O", 0.5182, 0.6574, 0.6165], ["O", 0.5553, 0.2067, 0.7167], ["O", 0.7579, 0.2486, 0.5927], ["O", 0.9454, 0.4762, 0.6693], ["O", 0.8034, 0.3726, 0.3988], ["Si", 0.212, 0.8228, 0.388], ["Zr", 0.8913, 0.4885, 0.501], ["O", 0.472, 0.6242, 0.1533], ["O", 0.8059, 0.8377, 0.9789], ["O", 0.746, 0.039, 0.6907], ["O", 0.6178, 0.6134, 0.346], ["O", 0.9086, 0.0764, 0.5232], ["O", 0.3602, 0.7821, 0.7529], ["Zr", 0.6394, 0.9625, 0.3337], ["O", 0.7268, 0.4006, 0.1802], ["O", 0.8213, 0.1943, 0.2428], ["Zr", 0.8667, 0.9992, 0.8851], ["O", 0.4089, 0.0365, 0.8718], ["Zr", 0.8339, 0.6319, 0.9889], ["O", 0.7193, 0.3817, 0.7646], ["O", 0.5818, 0.8491, 0.7263], ["O", 0.0281, 0.9338, 0.9504], ["O", 0.9874, 0.0002, 0.745], ["O", 0.4013, 0.4264, 0.255], ["Zr", 0.1049, 0.0447, 0.0799], ["Si", 0.073, 0.276, 0.2608], ["Zr", 0.0777, 0.7755, 0.0279], ["Si", 0.6346, 0.3204, 0.0992], ["O", 0.4482, 0.9334, 0.0891], ["Si", 0.6511, 0.3099, 0.6671], ["O", 0.0815, 0.8841, 0.4245], ["O", 0.0913, 0.3408, 0.7952], ["O", 0.2242, 0.7304, 0.911], ["O", 0.4609, 0.5098, 0.8291], ["O", 0.5506, 0.373, 0.5767], ["Si", 0.827, 0.3392, 0.2677], ["O", 0.7181, 0.2207, 0.0395], ["Zr", 0.4012, 0.2232, 0.5947], ["O", 0.9173, 0.1877, 0.8377], ["O", 0.4017, 0.2123, 0.4271]]}, "run_times": ["r²SCAN and HSE06 on the channel in our DFT code, 2 runs (3 to 12 atoms): 24 to 45 s each on 16 vCPUs (AMD EPYC, Intel Xeon).", "melt, quench and vibrations of the glass with PET-MAD, 6 runs (105 atoms): 1,181 to 1,304 s each on 4 vCPUs (Intel Xeon).", "r²SCAN relaxation of the glass in our DFT code, 6 runs (105 atoms): 92 to 478 s each on 16 vCPUs (AMD EPYC, Intel Xeon).", "levels of the glass in our DFT code, once with HSE06 and twice with dielectric-dependent PBE0, 6 runs (105 atoms): 206 to 408 s each on 16 vCPUs (AMD EPYC, Intel Xeon).", "melt and quench of the film with PET-MAD, 16 runs (138 atoms): 1,453 to 2,209 s each on 4 vCPUs (AMD EPYC, Intel Xeon).", "relaxation of the sheet on the film with PET-MAD and D3, 16 runs (174 atoms): 451 to 683 s each on 4 vCPUs (AMD EPYC).", "r²SCAN+rVV10 relaxation of the stack in our DFT code, 16 runs (174 atoms): 61 to 238 s each on 16 vCPUs (AMD EPYC, Intel Xeon)."]}